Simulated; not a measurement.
{"material": "amorphous SiO₂/largely crystalline HfO₂ with an oxide layer of 75% Gd and 25% Be", "family": "dipole layers between amorphous silica and largely crystalline hafnia", "design": {"dopant": "Be", "codopant": "Gd", "share": 75}, "added_cations_1e14_per_cm2": {"Be": 1.81, "Gd": 5.44}, "method": "Learned potentials made this structure. NEP89 quenched the two films, and PET-MAD relaxed them, and then, with every mass set to 25 u, melted the middle of the stack at 5000 K, held it at 3200 K for 4.5 ps, cooled it to 1400 K in 9 ps and then to 100 K, and relaxed it. r²SCAN in VASP at 420 eV (PAW, Γ point, dipole correction) then relaxed it for up to 12 steps, towards 0.12 eV/Å. Atoms tagged 0 stayed where the potentials put them, and those tagged 2 moved as one body. A threshold shift is the vacuum step of a blank, which is the same stack with a layer of HfO₂, less this stack's. The learned potential is poor for open 4f shells, so it melted Y in place of Gd, and only the DFT relaxation tells the two apart. There Gd is trivalent, with its 4f electrons held in the core, so their levels are left out of the gap. Our DFT code has no PAW file of Eu, Gd or Yb with 4f in the core, so VASP calculated these cells. The undoped ones are our DFT code's.", "check_against_measurements": "This method missed its check: for six elements, differences between mean shifts were 0.32 V off, where 0.25 was allowed and predicting no change gives 0.44. That supports a large change's direction, and not its size. The other quantities are unchecked. No measured shift was compared for Be. Measured with Gd alone, in other stacks: about −0.35 V from a cap of unknown dose, though +0.11 V without the gate's silicon overlayer (Caraveo-Frescas et al., Applied Physics Letters, 2012).", "limits": "There is no silicon channel, gate metal or fixed charge, and the layer was put at the interface by hand. The potentials have no explicit long-range electrostatics. PET-MAD's energies favour large dipoles more than r²SCAN's do, so it probably exaggerates differences between layers. The slab's free faces can set its gap. The melt's height is fixed by an assumed volume for each oxide, which the added thickness mostly repeats.", "note": "This is one small glass. Its step scatters from glass to glass by 0.6 to 1.2 V, depending on the layer, so only the mean of many is a prediction. A state's shares are of its weight inside VASP's PAW spheres, and another division would give other shares.", "zero_of_the_shifts": "The blank only adds HfO₂ to HfO₂, which should shift nothing, yet its vacuum step lies 0.26 ± 0.05 V from that of the stack with no layer, for an unknown cause. So the zero of these shifts is unsure by about that much, and those from the blank were mostly more negative than the measured ones.", "threshold_shift_of_all_cells_V": {"mean": -0.339, "standard_error": 0.062, "cells": 125, "mean_from_the_stack_with_no_layer": -0.072}, "r2SCAN": {"vacuum_step_hafnia_less_silica_eV": -0.054, "slab_gap_eV": 4.1, "highest_filled_state_shares": {"Si": 0.0, "O": 0.91, "Hf": 0.08, "Be": 0.0, "Gd": 0.0}, "lowest_empty_state_shares": {"Si": 0.22, "O": 0.48, "Hf": 0.07, "Be": 0.0, "Gd": 0.23}, "threshold_shift_V": -0.797, "largest_force_left_eV_per_angstrom": 0.207, "dopants": {"Be": {"effective_coordination_number": 3.06, "oxygen_bond_angstrom": 1.565, "share_of_its_oxygens_on_Si": 0.0, "share_of_its_oxygens_on_Hf": 0.67}, "Gd": {"effective_coordination_number": 5.27, "oxygen_bond_angstrom": 2.29, "share_of_its_oxygens_on_Si": 0.26, "share_of_its_oxygens_on_Hf": 0.61}}, "Si_O_Si_bridges": 46, "oxygens_on_one_Si": 4, "O_O_bonds": 0}, "structure_from_the_learned_potentials": {"cell_angstrom": [10.5, 10.5, 29.0], "elements": "Si O Si O O O O O O Si O O O O Si Si O Si O Si O O O O Si O Si Si O O Si O O Si Si Si O O O Si O Si O O O Si Si Si Si O O O O O O O O O O O Si Si O O Si O O Si O O O O O O O Hf Hf O O Hf O O O Hf O O Hf O Hf O O Hf O Hf O O Hf Hf O O Hf O O Hf O O O O Hf Hf Hf O O O O O Hf O Hf O O O O O O O O Hf Hf O O O Hf Hf Hf O O O O O O Hf Hf O Be O Gd O Gd O O Gd Gd O O O O O O Gd Be Gd O", "tags": "0001010000110101000111100111100111110110010100100001100100011101111000111121211111212121212121111122121121212222111221222221121112212212122212221111111111111111111", "positions_angstrom": [[9.522, 5.212, 6.578], [1.116, 10.161, 7.788], [8.882, 2.516, 6.571], [2.012, 10.067, 11.844], [2.77, 6.05, 5.745], [8.574, 3.186, 13.0], [8.828, 3.955, 5.794], [6.67, 3.954, 9.144], [2.35, 8.626, 5.863], [1.227, 9.735, 6.198], [0.397, 8.3, 12.685], [9.508, 6.414, 13.582], [7.623, 1.512, 6.304], [4.58, 8.084, 10.378], [9.323, 7.994, 6.517], [3.396, 4.429, 9.297], [2.025, 3.406, 5.483], [4.542, 7.228, 9.028], [2.175, 1.933, 7.533], [3.03, 0.617, 11.197], [8.797, 1.467, 10.743], [0.802, 1.862, 9.684], [2.559, 2.106, 11.633], [5.944, 7.46, 8.21], [6.15, 8.318, 6.83], [4.514, 0.461, 11.773], [9.458, 7.558, 12.442], [10.2, 8.122, 9.639], [2.926, 0.404, 9.587], [8.635, 5.38, 7.945], [1.447, 2.0, 6.076], [5.652, 8.546, 12.621], [6.247, 2.234, 11.066], [6.962, 9.414, 12.259], [9.087, 2.915, 11.517], [1.418, 2.892, 10.808], [1.71, 0.561, 5.355], [4.252, 3.1, 9.614], [4.993, 6.045, 12.31], [3.375, 7.465, 6.313], [9.518, 6.581, 5.735], [5.616, 1.507, 12.379], [7.717, 8.217, 6.41], [4.301, 5.72, 9.587], [3.365, 7.484, 7.939], [2.111, 4.739, 6.459], [1.688, 8.496, 11.726], [8.258, 4.146, 8.92], [6.875, 0.624, 7.47], [3.033, 4.495, 7.754], [9.944, 7.774, 8.023], [6.687, 0.367, 13.063], [0.218, 3.189, 11.838], [5.924, 9.937, 6.922], [8.842, 2.826, 8.169], [9.814, 9.672, 9.971], [4.935, 7.755, 5.858], [0.576, 4.932, 6.957], [10.242, 9.147, 5.829], [1.251, 8.017, 10.201], [8.48, 0.077, 9.929], [5.795, 2.68, 9.571], [5.98, 1.523, 8.462], [9.36, 7.257, 10.805], [4.561, 7.52, 11.929], [8.85, 4.117, 10.42], [7.257, 9.823, 10.723], [1.67, 0.915, 8.686], [10.326, 1.927, 6.199], [8.086, 10.448, 8.315], [2.042, 4.258, 10.192], [2.979, 7.727, 12.334], [6.553, 0.597, 17.96], [1.314, 8.749, 19.852], [1.337, 4.52, 23.64], [3.289, 8.075, 16.223], [8.342, 5.965, 22.11], [2.531, 4.265, 14.369], [8.375, 8.709, 19.832], [10.078, 7.636, 19.565], [1.549, 8.776, 15.734], [8.343, 0.949, 19.979], [6.585, 2.129, 21.634], [9.976, 2.241, 19.553], [1.33, 2.076, 23.577], [6.628, 5.82, 17.944], [3.086, 3.372, 23.216], [8.468, 10.355, 16.079], [6.587, 3.379, 23.221], [0.042, 3.946, 18.632], [4.84, 9.77, 23.637], [1.206, 10.271, 18.435], [10.084, 7.372, 21.619], [3.258, 7.738, 19.585], [8.16, 3.068, 18.571], [3.201, 6.636, 17.8], [8.293, 9.949, 18.134], [4.416, 0.151, 17.973], [6.59, 10.099, 21.823], [8.343, 9.777, 23.634], [6.503, 1.985, 19.521], [3.09, 4.843, 21.825], [2.804, 4.053, 17.584], [6.663, 7.464, 19.349], [10.086, 10.098, 21.813], [4.846, 0.882, 19.88], [3.085, 2.122, 21.629], [10.002, 6.463, 17.814], [4.84, 0.713, 22.114], [10.09, 8.626, 23.203], [1.338, 0.71, 22.102], [10.079, 2.126, 21.623], [5.112, 4.179, 16.073], [1.4, 6.195, 19.82], [8.433, 6.1, 19.894], [8.338, 2.084, 23.586], [4.84, 5.961, 22.113], [0.478, 2.589, 15.339], [3.091, 8.624, 23.207], [6.6, 7.377, 21.628], [3.093, 7.37, 21.624], [3.092, 10.095, 21.816], [4.834, 4.522, 23.645], [7.043, 2.239, 15.621], [10.167, 8.959, 17.861], [1.339, 7.329, 23.572], [1.079, 1.019, 19.979], [1.334, 5.332, 17.978], [8.492, 4.981, 17.985], [8.35, 7.333, 23.585], [6.589, 4.849, 21.831], [10.031, 1.022, 17.948], [8.338, 0.717, 22.108], [1.339, 5.956, 22.106], [4.738, 4.961, 17.951], [4.833, 2.079, 23.59], [5.382, 3.455, 18.921], [4.845, 7.33, 23.583], [8.339, 4.527, 23.641], [10.089, 4.843, 21.82], [2.94, 9.152, 18.069], [6.595, 8.627, 23.213], [10.085, 3.373, 23.212], [1.341, 9.77, 23.627], [2.401, 5.612, 15.08], [4.783, 6.199, 19.869], [6.438, 0.203, 15.442], [7.253, 8.361, 17.63], [10.195, 4.288, 14.167], [2.553, 1.021, 17.6], [4.763, 9.399, 16.234], [4.646, 4.673, 13.901], [2.606, 2.564, 15.991], [4.691, 1.558, 16.348], [3.656, 6.515, 15.042], [8.964, 4.459, 16.123], [5.03, 8.724, 19.309], [8.268, 8.641, 12.851], [5.085, 2.528, 13.463], [9.075, 2.118, 16.259], [5.69, 2.736, 16.054], [10.253, 7.739, 15.885], [1.13, 5.938, 15.912]]}, "structure_after_r2SCAN": {"cell_angstrom": [10.5, 10.5, 29.0], "elements": "Si O Si O O O O O O Si O O O O Si Si O Si O Si O O O O Si O Si Si O O Si O O Si Si Si O O O Si O Si O O O Si Si Si Si O O O O O O O O O O O Si Si O O Si O O Si O O O O O O O Hf Hf O O Hf O O O Hf O O Hf O Hf O O Hf O Hf O O Hf Hf O O Hf O O Hf O O O O Hf Hf Hf O O O O O Hf O Hf O O O O O O O O Hf Hf O O O Hf Hf Hf O O O O O O Hf Hf O Be O Gd O Gd O O Gd Gd O O O O O O Gd Be Gd O", "tags": "0001010000110101000111100111100111110110010100100001100100011101111000111121211111212121212121111122121121212222111221222221121112212212122212221111111111111111111", "positions_angstrom": [[9.522, 5.212, 6.578], [1.116, 10.161, 7.788], [8.882, 2.516, 6.571], [1.933, 10.008, 11.834], [2.77, 6.05, 5.745], [8.378, 2.897, 12.898], [8.828, 3.955, 5.794], [6.67, 3.954, 9.144], [2.35, 8.626, 5.863], [1.227, 9.735, 6.198], [0.361, 8.086, 12.609], [9.21, 6.29, 13.438], [7.623, 1.512, 6.304], [4.614, 8.071, 10.388], [9.323, 7.994, 6.517], [3.369, 4.423, 9.306], [2.025, 3.406, 5.483], [4.542, 7.228, 9.028], [2.175, 1.933, 7.533], [2.981, 0.552, 11.206], [8.748, 1.392, 10.641], [0.782, 1.849, 9.663], [2.506, 2.048, 11.634], [5.944, 7.46, 8.21], [6.15, 8.318, 6.83], [4.472, 0.378, 11.755], [9.388, 7.422, 12.324], [10.208, 8.067, 9.621], [2.906, 0.376, 9.589], [8.635, 5.38, 7.945], [1.447, 2.0, 6.076], [5.64, 8.526, 12.666], [6.197, 2.189, 11.047], [6.956, 9.353, 12.166], [9.0, 2.798, 11.45], [1.365, 2.858, 10.824], [1.71, 0.561, 5.355], [4.24, 3.104, 9.611], [4.984, 6.015, 12.308], [3.375, 7.465, 6.313], [9.518, 6.581, 5.735], [5.604, 1.415, 12.347], [7.717, 8.217, 6.41], [4.254, 5.728, 9.596], [3.365, 7.484, 7.939], [2.111, 4.739, 6.459], [1.652, 8.421, 11.703], [8.258, 4.146, 8.92], [6.875, 0.624, 7.47], [3.033, 4.495, 7.754], [9.944, 7.774, 8.023], [6.702, 0.296, 12.943], [0.116, 3.095, 11.802], [5.924, 9.937, 6.922], [8.842, 2.826, 8.169], [9.802, 9.601, 9.99], [4.935, 7.755, 5.858], [0.576, 4.932, 6.957], [10.242, 9.147, 5.829], [1.265, 7.97, 10.156], [8.46, -0.015, 9.903], [5.783, 2.68, 9.563], [5.98, 1.523, 8.462], [9.345, 7.14, 10.689], [4.556, 7.485, 11.935], [8.826, 4.071, 10.42], [7.198, 9.719, 10.615], [1.67, 0.915, 8.686], [10.326, 1.927, 6.199], [8.086, 10.448, 8.315], [2.026, 4.227, 10.226], [2.975, 7.715, 12.302], [5.945, 0.013, 17.555], [0.725, 8.127, 19.394], [0.704, 3.842, 23.226], [2.564, 7.641, 16.029], [7.709, 5.287, 21.696], [2.002, 4.016, 13.97], [7.698, 8.079, 19.478], [9.463, 7.047, 19.221], [0.804, 8.473, 15.774], [7.729, 0.277, 19.562], [5.952, 1.451, 21.22], [9.358, 1.649, 19.142], [0.697, 1.398, 23.163], [6.054, 5.188, 17.563], [2.452, 2.694, 22.802], [8.033, 9.509, 15.681], [5.954, 2.701, 22.806], [-0.542, 3.373, 18.285], [4.207, 9.092, 23.222], [0.615, 9.689, 17.97], [9.451, 6.694, 21.205], [2.677, 7.196, 19.257], [7.527, 2.592, 18.538], [2.534, 6.17, 17.487], [7.662, 9.381, 17.879], [3.784, -0.246, 17.55], [5.957, 9.421, 21.409], [7.71, 9.099, 23.22], [5.908, 1.383, 19.151], [2.457, 4.165, 21.41], [2.215, 3.602, 17.237], [6.063, 6.834, 18.963], [9.453, 9.42, 21.399], [4.245, 0.264, 19.481], [2.452, 1.444, 21.214], [9.353, 5.928, 17.455], [4.207, 0.036, 21.7], [9.457, 7.948, 22.788], [0.704, 0.032, 21.688], [9.446, 1.448, 21.208], [4.499, 3.608, 15.719], [0.723, 5.585, 19.472], [7.824, 5.484, 19.518], [7.705, 1.406, 23.172], [4.207, 5.283, 21.699], [0.149, 2.109, 14.886], [2.458, 7.946, 22.792], [5.967, 6.699, 21.214], [2.46, 6.692, 21.21], [2.459, 9.417, 21.402], [4.201, 3.844, 23.23], [6.569, 1.55, 15.375], [9.476, 8.456, 17.678], [0.706, 6.651, 23.158], [0.426, 0.366, 19.546], [0.695, 4.815, 17.627], [7.92, 4.347, 17.68], [7.716, 6.655, 23.171], [5.956, 4.172, 21.417], [9.374, 0.51, 17.484], [7.705, 0.04, 21.694], [0.706, 5.278, 21.692], [4.148, 4.367, 17.654], [4.2, 1.401, 23.176], [4.717, 2.758, 18.462], [4.212, 6.652, 23.169], [7.706, 3.849, 23.227], [9.456, 4.166, 21.406], [2.45, 8.735, 17.852], [5.962, 7.949, 22.798], [9.452, 2.695, 22.798], [0.708, 9.092, 23.213], [1.871, 5.276, 14.809], [4.146, 5.508, 19.468], [5.901, -0.557, 15.205], [6.624, 7.814, 17.242], [9.974, 4.051, 14.1], [1.95, 0.562, 17.178], [4.08, 8.86, 15.93], [4.174, 4.509, 13.682], [2.22, 2.135, 15.598], [4.152, 0.967, 15.798], [3.108, 6.175, 14.811], [8.526, 3.77, 15.87], [4.475, 8.036, 19.076], [8.279, 8.593, 12.694], [4.96, 2.388, 13.42], [8.69, 1.396, 15.537], [5.17, 2.172, 15.36], [9.371, 7.504, 15.649], [0.58, 5.54, 15.604]]}, "run_times": ["melt and quench of 2 cells with the learned potential PET-MAD, 64 runs (163 atoms): 2,070 to 7,181 s each on 4 vCPUs (AMD EPYC, Intel Xeon).", "r²SCAN relaxation in VASP, 127 runs (163 atoms): 736 to 7,932 s each on 16 vCPUs (AMD EPYC, Intel Xeon).", "HSE06 single point in VASP, 4 runs (163 atoms): 1,262 to 3,246 s each on 16 vCPUs (AMD EPYC)."]}